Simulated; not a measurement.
{"material": "Zr₂Si on ZnS(110)", "family": "metallic compounds on III–V and II–VI semiconductors", "design": {"semiconductor": "ZnS", "face": "(110)", "contact": "Zr2Si"}, "name": "Zr₂Si on ZnS(110)", "semiconductor": "ZnS", "semiconductor_face": "(110)", "contact": "Zr2Si", "contact_structure": "relaxed from COD 2310931", "contact_space_group": "I4/mcm", "spin": "none, so any magnetic order is left out", "terminating_element": null, "segregated_element": null, "method": "Periodic cells of alternating semiconductor and contact, each with two interfaces and its own orientation of the contact, which takes the strain. The learned potential PET-MAD chose each cell's endings and arrangement. Our DFT code then relaxed all but the semiconductor's middle in r²SCAN (PAW, 480 eV). A barrier joins r²SCAN's Fermi level to the bulk's HSE06 band edges through the electrostatic potential in that middle, with spin–orbit coupling in the valence edge. It and the interface energy are means of the cell's two interfaces. The interface energy is against the bulk semiconductor and the strained contact, whose strain energy is the learned potential's, at the chemical potentials given, which are in the middle of any range that is left free, and against the pure element for any added atoms. That with no reservoir has each cell at the potentials that favour it least, of those that the two crystals allow. A relaxation has settled once its forces are under 0.12 eV/Å and the next step promises under 0.03 eV, or once they are under 0.35 eV/Å and two steps have gained under 0.03 eV.", "check_against_measurements": {"summary": "This method failed its comparison with measurements on such contacts. Against 47 published barriers of cleanly laid contacts on III–V crystals, nearly all pure metals and two on an antimony-covered face, it was 0.30 eV off (root mean square), and 0.19 eV too low on average. The difference between two contacts on one crystal was 0.22 eV off, which is worse than the 0.17 eV of predicting none, though the difference between two semiconductors under one metal did beat that. These compounds, the ordered alloys and interface energies are unchecked. So these values are this method's, and aren't known to be a real contact's.", "properties": {}}, "notes": ["every interface is clean and at 0 K; the search lets the outer 3 to 4 Å of each crystal mix, which for a reactive metal can take up most or all of the contact, as that may be only 11 Å thick", "the search is short and can miss the lowest arrangement, and the barriers have no image lowering or band bending", "the k-mesh is shifted to leave out the zone's centre, so states at a band's very edge aren't sampled; a negative barrier means that the Fermi level lies in the band, and its size is rough", "VASP supplied the band edges' small steps from the k-mesh to the true extrema, and the spin–orbit shift", "the comparison with measurements above has no II–VI crystal; in a separate one, electron barriers on ZnS, ZnTe and CdTe were nearly 0.4 eV too low"], "caution": "Some of these results are doubtful; see the notes after them.", "electron_barrier_eV": 0.98, "hole_barrier_eV": 2.38, "hse06_band_gap_eV": 3.36, "interface_energy_J_per_m2": 0.2, "interface_energy_with_no_reservoir_J_per_m2": 1.17, "values_are": "means over the cells", "cells_without_a_result": 0, "barrier_standard_error_eV": 0.07, "barrier_standard_error_is": "from the 0.14 eV by which such a contact's cells usually scatter", "chemical_potentials_against_the_elements_eV": {"Zn": -0.98, "S": -0.98, "Zr": -0.63, "Si": -1.25}, "cells": [{"contact_face": "(110)", "contact_strains_percent": [1.8, 1.6], "area_angstrom2": 102.6, "formula": "S65Si24Zn57Zr60", "electron_barrier_eV": 0.88, "hole_barrier_eV": 2.47, "interface_energy_J_per_m2": 0.14, "rough_electron_barriers_at_the_semiconductors_upper_and_lower_faces_from_the_field_in_its_middle_eV": [0.94, 0.83], "k_mesh": [6, 2, 1], "largest_force_eV_per_angstrom": 0.105, "relaxation_settled": true, "thickest_mixed_layer_angstrom": 0.0, "contact_atoms": 84, "contact_atoms_over_3.6_angstrom_from_the_semiconductors": 59, "structure_from_the_learned_potential": {"lattice_angstrom": [[0.0, 5.388, 0.0], [-19.049, 0.0, 0.0], [3.841, 0.716, 39.683]], "species": ["Zr", "Zr", "Zr", "Zr", "Si", "Si", "Si", "Si", "Si", "Si", "Si", "Si", "Zr", "Zr", "Zr", "Zr", "Zr", "Zr", "Zr", "Zr", "Zr", "Zr", "Zr", "Zr", "S", "S", "S", "S", "Zn", "S", "S", "S", "S", "S", "Zn", "Zn", "Zn", "Zn", "Zn", "Zn", "Zn", "Zn", "Zn", "S", "S", "S", "S", "S", "S", "S", "S", "S", "S", "Zn", "Zn", "Zn", "Zn", "Zn", "S", "S", "S", "S", "S", "Zn", "Zn", "Zn", "Zn", "Zn", "S", "S", "S", "S", "S", "Zn", "Zn", "Zn", "Zn", "Zn", "S", "S", "S", "S", "S", "Zn", "Zn", "Zn", "Zn", "Zn", "S", "S", "S", "S", "S", "Zn", "Zn", "Zn", "Zn", "Zn", "S", "S", "S", "S", "S", "Zn", "Zn", "Zn", "Zn", "Zn", "S", "S", "S", "S", "S", "Zn", "Zn", "Zn", "Zn", "Zn", "S", "S", "Zn", "Zn", "S", "S", "S", "Zn", "Zn", "Zn", "Zn", "Zn", "S", "S", "Zn", "Zn", "S", "Zn", "S", "S", "Zn", "Zn", "S", "S", "S", "S", "S", "S", "Zr", "Zr", "Zr", "Zr", "Zr", "Zr", "Zr", "Zr", "Zr", "Zr", "Zr", "Zr", "Zr", "Zr", "Zr", "Zr", "Si", "Si", "Si", "Si", "Si", "Si", "Si", "Si", "Zr", "Zr", "Zr", "Zr", "Zr", "Zr", "Zr", "Zr", "Zr", "Zr", "Zr", "Zr", "Zr", "Zr", "Zr", "Zr", "Si", "Si", "Si", "Si", "Si", "Si", "Si", "Si", "Zr", "Zr", "Zr", "Zr", "Zr", "Zr", "Zr", "Zr", "Zr", "Zr", "Zr", "Zr"], "cartesian_positions_angstrom": [[-0.043, 2.611, -15.26], [-4.792, 5.166, -15.083], [-14.345, 5.214, -15.075], [-9.58, 2.418, -14.817], [-16.745, 1.322, -14.422], [-2.39, 1.23, -14.399], [-16.742, 3.915, -14.415], [-2.384, 3.898, -14.399], [-7.135, 1.063, -14.132], [-7.148, 3.75, -14.128], [-12.004, 3.78, -14.072], [-12.013, 1.116, -14.065], [-19.042, 5.338, -13.615], [-4.734, 2.489, -13.388], [-14.433, 2.523, -13.383], [-9.655, 5.068, -13.118], [-16.167, 5.408, -12.19], [-5.937, 5.099, -12.014], [-17.496, 2.692, -12.109], [-1.784, 2.58, -12.076], [-2.69, 5.298, -12.06], [-13.105, 5.133, -11.91], [-7.974, 2.2, -11.774], [-11.236, 2.379, -11.724], [-0.191, 4.337, -11.246], [-8.204, 4.625, -11.034], [-4.137, 3.516, -11.043], [-15.03, 3.497, -11.044], [-11.03, 5.007, -10.027], [-17.059, 1.269, -9.769], [-9.632, 1.777, -9.634], [-13.001, 1.247, -9.697], [-2.035, 1.308, -9.662], [-6.016, 1.398, -9.572], [-4.085, 5.464, -9.39], [-14.989, 5.434, -9.408], [-0.008, 5.529, -9.279], [-7.925, 0.254, -8.993], [-13.195, 2.667, -7.733], [-17.063, 2.675, -7.732], [-1.97, 2.705, -7.685], [-5.769, 2.736, -7.628], [-9.627, 2.79, -7.52], [-11.429, 4.16, -7.709], [-15.154, 4.008, -7.632], [-3.863, 4.065, -7.596], [-19.036, 3.964, -7.616], [-7.678, 4.048, -7.433], [-13.333, 1.38, -5.775], [-9.558, 1.352, -5.716], [-5.704, 1.374, -5.733], [-1.896, 1.353, -5.771], [-17.128, 1.346, -5.794], [-11.462, -0.007, -5.722], [-7.623, 0.074, -5.602], [-3.808, 0.02, -5.675], [0.019, -0.015, -5.712], [-15.212, -0.007, -5.711], [-11.43, 4.041, -3.81], [-7.62, 4.041, -3.81], [-3.81, 4.041, -3.81], [0.0, 4.041, -3.81], [-15.24, 4.041, -3.81], [-9.525, 2.694, -3.81], [-5.715, 2.694, -3.81], [-1.905, 2.694, -3.81], [-17.144, 2.694, -3.81], [-13.335, 2.694, -3.81], [-9.525, 1.347, -1.905], [-5.715, 1.347, -1.905], [-1.905, 1.347, -1.905], [-17.144, 1.347, -1.905], [-13.335, 1.347, -1.905], [-7.62, 0.0, -1.905], [-3.81, 0.0, -1.905], [0.0, 0.0, -1.905], [-15.24, 0.0, -1.905], [-11.43, 0.0, -1.905], [-7.62, 4.041, 0.0], [-3.81, 4.041, 0.0], [0.0, 4.041, 0.0], [-15.24, 4.041, 0.0], [-11.43, 4.041, 0.0], [-5.715, 2.694, 0.0], [-1.905, 2.694, 0.0], [-17.144, 2.694, 0.0], [-13.335, 2.694, 0.0], [-9.525, 2.694, 0.0], [-5.715, 1.347, 1.905], [-1.905, 1.347, 1.905], [-17.144, 1.347, 1.905], [-13.335, 1.347, 1.905], [-9.525, 1.347, 1.905], [-3.81, 0.0, 1.905], [0.0, 0.0, 1.905], [-15.24, 0.0, 1.905], [-11.43, 0.0, 1.905], [-7.62, 0.0, 1.905], [-3.81, 4.041, 3.81], [0.0, 4.041, 3.81], [-15.24, 4.041, 3.81], [-11.43, 4.041, 3.81], [-7.62, 4.041, 3.81], [-1.905, 2.694, 3.81], [-17.144, 2.694, 3.81], [-13.335, 2.694, 3.81], [-9.525, 2.694, 3.81], [-5.715, 2.694, 3.81], [-1.951, 1.373, 5.772], [-17.166, 1.339, 5.66], [-13.325, 1.315, 5.65], [-9.476, 1.346, 5.747], [-5.705, 1.343, 5.789], [-0.057, 0.036, 5.676], [-15.25, 0.028, 5.67], [-11.373, 0.012, 5.69], [-7.597, -0.049, 5.766], [-3.82, -0.037, 5.76], [-11.412, 3.943, 7.532], [-0.052, 4.025, 7.559], [-17.15, 2.811, 7.427], [-13.383, 2.78, 7.411], [-15.257, 4.124, 7.609], [-7.585, 3.975, 7.716], [-3.798, 4.063, 7.762], [-1.922, 2.66, 7.734], [-5.674, 2.659, 7.737], [-9.506, 2.598, 7.736], [-11.625, 5.322, 9.303], [-18.957, 5.41, 9.334], [-17.192, 1.461, 9.26], [-13.34, 1.442, 9.259], [-7.509, 5.416, 9.534], [-3.791, 5.525, 9.587], [-9.595, 1.014, 9.5], [-15.276, 5.498, 9.526], [-1.786, 1.332, 9.743], [-5.679, 1.517, 9.816], [-17.94, 2.006, 11.374], [-12.787, 2.051, 11.388], [-18.027, 4.462, 11.613], [-7.575, 4.588, 11.778], [-3.516, 4.457, 11.776], [-10.237, 3.027, 11.772], [-12.807, 4.582, 11.652], [-15.382, 1.054, 11.858], [-10.281, 0.43, 12.083], [-15.322, 3.732, 12.083], [-5.617, 3.014, 12.202], [-1.218, 0.433, 12.24], [-8.753, 3.148, 13.785], [-17.023, 0.566, 13.715], [-13.651, 0.628, 13.704], [-2.589, 3.122, 13.856], [-4.209, 0.509, 13.894], [-11.937, 3.241, 13.736], [-18.698, 3.179, 13.788], [-7.129, 0.527, 13.897], [-15.291, 3.316, 15.104], [-10.405, 0.516, 15.186], [-5.696, 3.193, 15.286], [-1.057, 0.485, 15.243], [-12.859, 1.917, 16.028], [-8.066, 4.549, 16.15], [-3.371, 1.842, 16.207], [-17.684, 4.571, 16.052], [-12.857, 4.609, 16.014], [-8.075, 1.86, 16.171], [-3.373, 4.527, 16.189], [-17.675, 1.899, 16.064], [-15.269, 0.578, 16.823], [-10.468, 3.227, 16.904], [-5.724, 0.493, 17.04], [-0.994, 3.204, 16.969], [-13.753, 3.259, 18.339], [-8.966, 0.514, 18.483], [-4.242, 3.196, 18.53], [-18.54, 0.537, 18.396], [-11.975, 0.556, 18.354], [-7.234, 3.21, 18.514], [-2.5, 0.5, 18.522], [-16.764, 3.245, 18.363], [-10.459, 3.235, 19.91], [-5.736, 0.501, 20.028], [-1.002, 3.214, 19.946], [-15.255, 0.567, 19.823], [-12.859, 4.61, 20.663], [-8.1, 1.86, 20.853], [-3.372, 4.538, 20.867], [-17.646, 1.897, 20.692], [-12.858, 1.909, 20.665], [-8.102, 4.555, 20.856], [-3.375, 1.847, 20.866], [-17.646, 4.59, 20.692], [-15.248, 3.264, 21.472], [-10.493, 0.542, 21.599], [-5.742, 3.188, 21.753], [-0.971, 0.519, 21.611], [-13.751, 0.591, 22.971], [-8.971, 3.198, 23.195], [-4.243, 0.47, 23.224], [-18.526, 3.248, 23.014], [-11.978, 3.279, 22.982], [-7.252, 0.495, 23.241], [-2.492, 3.175, 23.19], [-16.745, 0.568, 22.982]]}, "structure_relaxed_in_r2scan": {"lattice_angstrom": [[0.0, 5.388, 0.0], [-19.049, 0.0, 0.0], [3.837, 0.736, 39.581]], "species": ["Zr", "Zr", "Zr", "Zr", "Si", "Si", "Si", "Si", "Si", "Si", "Si", "Si", "Zr", "Zr", "Zr", "Zr", "Zr", "Zr", "Zr", "Zr", "Zr", "Zr", "Zr", "Zr", "S", "S", "S", "S", "Zn", "S", "S", "S", "S", "S", "Zn", "Zn", "Zn", "Zn", "Zn", "Zn", "Zn", "Zn", "Zn", "S", "S", "S", "S", "S", "S", "S", "S", "S", "S", "Zn", "Zn", "Zn", "Zn", "Zn", "S", "S", "S", "S", "S", "Zn", "Zn", "Zn", "Zn", "Zn", "S", "S", "S", "S", "S", "Zn", "Zn", "Zn", "Zn", "Zn", "S", "S", "S", "S", "S", "Zn", "Zn", "Zn", "Zn", "Zn", "S", "S", "S", "S", "S", "Zn", "Zn", "Zn", "Zn", "Zn", "S", "S", "S", "S", "S", "Zn", "Zn", "Zn", "Zn", "Zn", "S", "S", "S", "S", "S", "Zn", "Zn", "Zn", "Zn", "Zn", "S", "S", "Zn", "Zn", "S", "S", "S", "Zn", "Zn", "Zn", "Zn", "Zn", "S", "S", "Zn", "Zn", "S", "Zn", "S", "S", "Zn", "Zn", "S", "S", "S", "S", "S", "S", "Zr", "Zr", "Zr", "Zr", "Zr", "Zr", "Zr", "Zr", "Zr", "Zr", "Zr", "Zr", "Zr", "Zr", "Zr", "Zr", "Si", "Si", "Si", "Si", "Si", "Si", "Si", "Si", "Zr", "Zr", "Zr", "Zr", "Zr", "Zr", "Zr", "Zr", "Zr", "Zr", "Zr", "Zr", "Zr", "Zr", "Zr", "Zr", "Si", "Si", "Si", "Si", "Si", "Si", "Si", "Si", "Zr", "Zr", "Zr", "Zr", "Zr", "Zr", "Zr", "Zr", "Zr", "Zr", "Zr", "Zr"], "cartesian_positions_angstrom": [[-0.044, 2.571, -15.21], [-4.775, 5.162, -15.042], [-14.358, 5.198, -15.06], [-9.589, 2.412, -14.791], [-16.738, 1.289, -14.402], [-2.391, 1.211, -14.369], [-16.739, 3.86, -14.394], [-2.38, 3.866, -14.364], [-7.137, 1.073, -14.1], [-7.135, 3.735, -14.092], [-12.027, 3.763, -14.067], [-12.019, 1.11, -14.05], [-19.048, 5.298, -13.587], [-4.724, 2.472, -13.368], [-14.422, 2.499, -13.399], [-9.696, 5.072, -13.155], [-16.199, 5.321, -12.154], [-5.933, 5.107, -11.962], [-17.442, 2.628, -12.07], [-1.799, 2.566, -12.043], [-2.676, 5.258, -12.035], [-13.141, 5.102, -11.909], [-8.015, 2.232, -11.739], [-11.24, 2.357, -11.714], [-0.161, 4.287, -11.23], [-8.255, 4.75, -11.098], [-4.15, 3.446, -11.021], [-15.039, 3.371, -11.041], [-11.084, 4.977, -10.03], [-17.074, 1.25, -9.698], [-9.642, 1.798, -9.595], [-12.951, 1.286, -9.684], [-2.013, 1.286, -9.619], [-6.063, 1.411, -9.553], [-4.118, 5.472, -9.471], [-14.938, 5.43, -9.494], [-0.005, 5.496, -9.272], [-7.961, 0.251, -8.996], [-13.202, 2.668, -7.751], [-17.041, 2.672, -7.733], [-1.982, 2.703, -7.688], [-5.756, 2.731, -7.636], [-9.634, 2.794, -7.5], [-11.427, 4.167, -7.687], [-15.152, 4.032, -7.649], [-3.866, 4.08, -7.615], [-19.037, 3.944, -7.586], [-7.675, 4.045, -7.436], [-13.338, 1.387, -5.76], [-9.552, 1.348, -5.693], [-5.704, 1.375, -5.72], [-1.902, 1.352, -5.755], [-17.125, 1.346, -5.773], [-11.471, 0.002, -5.727], [-7.618, 0.071, -5.618], [-3.81, 0.014, -5.693], [0.018, -0.009, -5.719], [-15.209, -0.01, -5.73], [-11.43, 4.041, -3.81], [-7.62, 4.041, -3.81], [-3.81, 4.041, -3.81], [0.0, 4.041, -3.81], [-15.24, 4.041, -3.81], [-9.525, 2.694, -3.81], [-5.715, 2.694, -3.81], [-1.905, 2.694, -3.81], [-17.144, 2.694, -3.81], [-13.335, 2.694, -3.81], [-9.525, 1.347, -1.905], [-5.715, 1.347, -1.905], [-1.905, 1.347, -1.905], [-17.144, 1.347, -1.905], [-13.335, 1.347, -1.905], [-7.62, 0.0, -1.905], [-3.81, 0.0, -1.905], [0.0, 0.0, -1.905], [-15.24, 0.0, -1.905], [-11.43, 0.0, -1.905], [-7.62, 4.041, 0.0], [-3.81, 4.041, 0.0], [0.0, 4.041, 0.0], [-15.24, 4.041, 0.0], [-11.43, 4.041, 0.0], [-5.715, 2.694, 0.0], [-1.905, 2.694, 0.0], [-17.144, 2.694, 0.0], [-13.335, 2.694, 0.0], [-9.525, 2.694, 0.0], [-5.715, 1.347, 1.905], [-1.905, 1.347, 1.905], [-17.144, 1.347, 1.905], [-13.335, 1.347, 1.905], [-9.525, 1.347, 1.905], [-3.81, 0.0, 1.905], [0.0, 0.0, 1.905], [-15.24, 0.0, 1.905], [-11.43, 0.0, 1.905], [-7.62, 0.0, 1.905], [-3.81, 4.041, 3.81], [0.0, 4.041, 3.81], [-15.24, 4.041, 3.81], [-11.43, 4.041, 3.81], [-7.62, 4.041, 3.81], [-1.905, 2.694, 3.81], [-17.144, 2.694, 3.81], [-13.335, 2.694, 3.81], [-9.525, 2.694, 3.81], [-5.715, 2.694, 3.81], [-1.947, 1.375, 5.759], [-17.156, 1.337, 5.658], [-13.319, 1.32, 5.647], [-9.476, 1.344, 5.736], [-5.702, 1.348, 5.78], [-0.052, 0.047, 5.673], [-15.234, 0.02, 5.694], [-11.374, 0.009, 5.72], [-7.596, -0.046, 5.773], [-3.821, -0.035, 5.765], [-11.4, 3.944, 7.55], [-0.045, 4.024, 7.53], [-17.128, 2.817, 7.434], [-13.365, 2.759, 7.458], [-15.243, 4.12, 7.626], [-7.579, 3.986, 7.708], [-3.796, 4.07, 7.748], [-1.927, 2.667, 7.732], [-5.672, 2.656, 7.748], [-9.504, 2.609, 7.735], [-11.586, 5.177, 9.472], [-18.984, 5.459, 9.265], [-17.203, 1.491, 9.274], [-13.29, 1.34, 9.233], [-7.51, 5.45, 9.538], [-3.784, 5.533, 9.606], [-9.585, 1.05, 9.482], [-15.272, 5.539, 9.551], [-1.794, 1.358, 9.707], [-5.667, 1.521, 9.803], [-18.056, 2.041, 11.385], [-12.713, 1.892, 11.388], [-18.061, 4.529, 11.601], [-7.589, 4.624, 11.775], [-3.485, 4.485, 11.772], [-10.283, 3.212, 11.727], [-13.144, 4.281, 11.573], [-15.354, 1.049, 11.868], [-9.995, 0.656, 12.115], [-15.558, 3.616, 12.101], [-5.611, 3.128, 12.215], [-1.237, 0.425, 12.291], [-8.788, 3.208, 13.785], [-17.029, 0.603, 13.73], [-13.65, 0.51, 13.694], [-2.578, 3.146, 13.871], [-4.204, 0.524, 13.911], [-11.933, 3.192, 13.703], [-18.672, 3.23, 13.811], [-7.162, 0.559, 13.89], [-15.317, 3.276, 15.114], [-10.404, 0.528, 15.168], [-5.697, 3.217, 15.266], [-1.058, 0.515, 15.256], [-12.867, 1.901, 15.982], [-8.07, 4.562, 16.148], [-3.373, 1.868, 16.205], [-17.689, 4.581, 16.053], [-12.855, 4.558, 15.983], [-8.079, 1.898, 16.151], [-3.375, 4.545, 16.188], [-17.685, 1.906, 16.064], [-15.268, 0.556, 16.79], [-10.475, 3.224, 16.883], [-5.729, 0.534, 17.013], [-1.002, 3.215, 16.959], [-13.761, 3.237, 18.305], [-8.973, 0.533, 18.452], [-4.255, 3.213, 18.512], [-18.556, 0.544, 18.38], [-11.972, 0.541, 18.307], [-7.216, 3.219, 18.485], [-2.489, 0.519, 18.495], [-16.763, 3.242, 18.343], [-10.467, 3.231, 19.86], [-5.733, 0.513, 19.989], [-1.0, 3.221, 19.915], [-15.262, 0.554, 19.779], [-12.865, 4.602, 20.61], [-8.104, 1.867, 20.812], [-3.37, 4.548, 20.832], [-17.644, 1.894, 20.654], [-12.864, 1.895, 20.611], [-8.109, 4.563, 20.808], [-3.371, 1.859, 20.833], [-17.646, 4.588, 20.651], [-15.251, 3.252, 21.436], [-10.503, 0.544, 21.544], [-5.741, 3.197, 21.706], [-0.959, 0.531, 21.578], [-13.759, 0.577, 22.91], [-8.995, 3.205, 23.126], [-4.258, 0.483, 23.172], [-18.533, 3.247, 22.96], [-11.971, 3.264, 22.916], [-7.24, 0.504, 23.181], [-2.477, 3.181, 23.142], [-16.739, 0.56, 22.927]]}}, {"contact_face": "(110)", "contact_strains_percent": [3.6, -0.2], "area_angstrom2": 102.6, "formula": "S70Si24Zn63Zr55", "electron_barrier_eV": 0.86, "hole_barrier_eV": 2.5, "interface_energy_J_per_m2": 0.24, "rough_electron_barriers_at_the_semiconductors_upper_and_lower_faces_from_the_field_in_its_middle_eV": [0.94, 0.79], "k_mesh": [6, 2, 1], "largest_force_eV_per_angstrom": 0.046, "relaxation_settled": true, "thickest_mixed_layer_angstrom": 0.8, "contact_atoms": 79, "contact_atoms_over_3.6_angstrom_from_the_semiconductors": 52, "structure_from_the_learned_potential": {"lattice_angstrom": [[0.0, 5.388, 0.0], [-19.049, 0.0, 0.0], [-2.591, -1.396, 40.45]], "species": ["Zr", "Zr", "Zr", "Zr", "Si", "Si", "Si", "Si", "Si", "Si", "Si", "Si", "Zr", "Zr", "Zr", "Zr", "S", "Zr", "Zr", "Zr", "Zr", "Zr", "Zr", "Zr", "S", "S", "S", "Zn", "S", "Zn", "S", "S", "S", "S", "Zn", "Zn", "S", "Zn", "Zn", "Zn", "Zn", "Zn", "Zn", "Zn", "S", "Zn", "S", "S", "S", "S", "S", "S", "S", "S", "S", "Zn", "Zn", "Zn", "Zn", "Zn", "S", "S", "S", "S", "S", "Zn", "Zn", "Zn", "Zn", "Zn", "S", "S", "S", "S", "S", "Zn", "Zn", "Zn", "Zn", "Zn", "S", "S", "S", "S", "S", "Zn", "Zn", "Zn", "Zn", "Zn", "S", "S", "S", "S", "S", "Zn", "Zn", "Zn", "Zn", "Zn", "S", "S", "S", "S", "S", "Zn", "Zn", "Zn", "Zn", "Zn", "S", "S", "S", "S", "S", "Zn", "Zn", "Zn", "Zn", "Zn", "S", "Zn", "S", "Zn", "S", "Zn", "S", "S", "Zn", "Zn", "Zn", "S", "Zn", "S", "S", "Zn", "S", "Zn", "Zn", "S", "Zn", "S", "Zn", "Zn", "Zn", "S", "Zn", "S", "S", "S", "S", "Zn", "S", "S", "S", "S", "Zr", "Zr", "Zr", "Zr", "Zr", "Zr", "Zr", "Zr", "Zr", "Zr", "Zr", "Zr", "Si", "Si", "Si", "Si", "Si", "Si", "Si", "Si", "Zr", "Zr", "Zr", "Zr", "Zr", "Zr", "Zr", "Zr", "Zr", "Zr", "Zr", "Zr", "Zr", "Zr", "Zr", "Zr", "Si", "Si", "Si", "Si", "Si", "Si", "Si", "Si", "Zr", "Zr", "Zr", "Zr", "Zr", "Zr", "Zr", "Zr", "Zr", "Zr", "Zr", "Zr"], "cartesian_positions_angstrom": [[-1.545, 1.317, -15.502], [-15.91, 3.908, -15.403], [-6.269, 4.109, -15.367], [-11.059, 1.373, -15.265], [-18.228, 5.243, -14.713], [-1.57, 3.982, -14.7], [-6.234, 1.426, -14.611], [-3.896, 2.796, -14.592], [-15.991, 1.204, -14.528], [-13.538, 2.646, -14.455], [-8.634, 5.435, -14.454], [-11.066, 4.073, -14.384], [-13.578, 5.378, -13.756], [-3.805, 5.542, -13.728], [-18.347, 2.554, -13.675], [-8.597, 2.698, -13.56], [-1.364, 0.943, -12.893], [-6.68, 5.455, -12.373], [-5.601, 2.775, -12.346], [-17.008, 5.122, -12.345], [-2.198, 3.099, -12.167], [-15.236, 2.248, -12.079], [-9.995, 5.28, -12.047], [-12.35, 3.144, -12.001], [-14.644, 4.648, -11.46], [-4.129, 4.554, -11.345], [-18.912, 3.783, -11.33], [-12.466, 0.524, -11.142], [-7.931, 3.709, -11.113], [-9.955, 2.494, -10.999], [-17.074, 1.36, -9.848], [-13.598, 1.971, -9.74], [-5.796, 1.47, -9.775], [-1.937, 1.569, -9.673], [-11.122, 4.436, -9.618], [-0.076, 5.524, -9.634], [-9.602, 0.985, -9.291], [-15.144, 0.21, -9.305], [-3.796, 0.281, -9.332], [-7.533, 5.414, -9.292], [-17.183, 2.721, -7.81], [-5.684, 2.696, -7.694], [-9.516, 2.586, -7.529], [-1.873, 2.769, -7.685], [-19.035, 4.145, -7.726], [-13.389, 2.744, -7.531], [-3.815, 4.097, -7.648], [-15.27, 4.104, -7.6], [-7.608, 3.954, -7.55], [-11.422, 3.908, -7.44], [-13.373, 1.318, -5.725], [-9.486, 1.282, -5.649], [-5.685, 1.357, -5.773], [-1.892, 1.392, -5.774], [-17.171, 1.427, -5.812], [-11.432, 0.031, -5.663], [-7.558, -0.02, -5.682], [-3.778, 0.01, -5.695], [0.006, 0.015, -5.729], [-15.321, 0.031, -5.666], [-11.43, 4.041, -3.81], [-7.62, 4.041, -3.81], [-3.81, 4.041, -3.81], [0.0, 4.041, -3.81], [-15.24, 4.041, -3.81], [-9.525, 2.694, -3.81], [-5.715, 2.694, -3.81], [-1.905, 2.694, -3.81], [-17.144, 2.694, -3.81], [-13.335, 2.694, -3.81], [-9.525, 1.347, -1.905], [-5.715, 1.347, -1.905], [-1.905, 1.347, -1.905], [-17.144, 1.347, -1.905], [-13.335, 1.347, -1.905], [-7.62, 0.0, -1.905], [-3.81, 0.0, -1.905], [0.0, 0.0, -1.905], [-15.24, 0.0, -1.905], [-11.43, 0.0, -1.905], [-7.62, 4.041, 0.0], [-3.81, 4.041, 0.0], [0.0, 4.041, 0.0], [-15.24, 4.041, 0.0], [-11.43, 4.041, 0.0], [-5.715, 2.694, 0.0], [-1.905, 2.694, 0.0], [-17.144, 2.694, 0.0], [-13.335, 2.694, 0.0], [-9.525, 2.694, 0.0], [-5.715, 1.347, 1.905], [-1.905, 1.347, 1.905], [-17.144, 1.347, 1.905], [-13.335, 1.347, 1.905], [-9.525, 1.347, 1.905], [-3.81, 0.0, 1.905], [0.0, 0.0, 1.905], [-15.24, 0.0, 1.905], [-11.43, 0.0, 1.905], [-7.62, 0.0, 1.905], [-3.81, 4.041, 3.81], [0.0, 4.041, 3.81], [-15.24, 4.041, 3.81], [-11.43, 4.041, 3.81], [-7.62, 4.041, 3.81], [-1.905, 2.694, 3.81], [-17.144, 2.694, 3.81], [-13.335, 2.694, 3.81], [-9.525, 2.694, 3.81], [-5.715, 2.694, 3.81], [-1.886, 1.308, 5.618], [-17.094, 1.344, 5.72], [-13.323, 1.354, 5.776], [-9.557, 1.344, 5.752], [-5.767, 1.334, 5.691], [0.05, 0.009, 5.689], [-15.206, -0.031, 5.76], [-11.441, -0.042, 5.778], [-7.667, -0.025, 5.74], [-3.838, 0.047, 5.635], [-3.837, 4.027, 7.467], [-1.879, 2.774, 7.378], [-18.988, 4.037, 7.588], [-5.766, 2.721, 7.54], [-7.679, 4.033, 7.706], [-17.09, 2.681, 7.614], [-15.204, 4.054, 7.768], [-11.44, 4.04, 7.798], [-9.556, 2.636, 7.687], [-13.328, 2.653, 7.719], [-3.811, 5.484, 9.265], [-1.863, 1.336, 9.164], [-19.033, 5.413, 9.477], [-5.769, 1.316, 9.413], [-17.115, 1.338, 9.542], [-7.601, 5.312, 9.677], [-9.517, 1.297, 9.649], [-15.25, 5.345, 9.75], [-11.453, 5.361, 9.771], [-13.355, 1.34, 9.714], [-1.754, 2.881, 10.832], [-3.785, 3.956, 10.984], [-5.648, 2.635, 11.254], [-17.33, 2.772, 11.303], [-9.416, 2.828, 11.367], [-0.038, 4.233, 11.471], [-13.397, 2.723, 11.577], [-7.464, 4.062, 11.739], [-11.403, 4.009, 11.841], [-15.4, 3.981, 11.855], [-1.938, 1.306, 12.478], [-3.42, 4.9, 13.028], [-5.323, 0.986, 13.085], [-13.414, 0.89, 13.247], [-9.367, 1.654, 13.36], [-17.669, 1.656, 13.352], [-0.732, 5.316, 14.168], [-7.495, 5.495, 14.233], [-15.21, 2.43, 14.307], [-10.852, 5.27, 14.329], [-16.582, 5.038, 14.35], [-11.851, 2.547, 14.387], [-2.601, 2.613, 14.431], [-5.878, 2.944, 14.503], [-13.676, 5.23, 15.684], [-18.374, 2.599, 15.66], [-8.958, 2.713, 15.69], [-4.241, 5.433, 15.67], [-8.995, 5.356, 16.56], [-13.641, 2.575, 16.586], [-1.678, 4.053, 16.52], [-18.351, 5.285, 16.547], [-6.643, 1.367, 16.569], [-16.014, 1.175, 16.597], [-11.331, 3.949, 16.647], [-4.21, 2.719, 16.611], [-1.742, 1.324, 17.306], [-11.323, 1.257, 17.424], [-16.025, 3.88, 17.417], [-6.586, 4.076, 17.395], [-0.12, 3.896, 18.872], [-14.435, 1.184, 18.959], [-9.699, 3.946, 18.933], [-4.944, 1.253, 18.859], [-3.348, 4.101, 18.848], [-17.647, 1.318, 18.912], [-12.942, 4.006, 18.956], [-8.198, 1.386, 18.914], [-1.751, 1.288, 20.331], [-16.048, 3.953, 20.421], [-11.315, 1.289, 20.438], [-6.552, 4.012, 20.359], [-4.147, 2.655, 21.154], [-18.43, 5.299, 21.233], [-13.686, 2.619, 21.31], [-8.928, 5.354, 21.252], [-1.752, 3.977, 21.183], [-16.05, 1.263, 21.295], [-11.312, 3.98, 21.291], [-6.539, 1.32, 21.192], [-4.144, 5.344, 21.983], [-18.443, 2.603, 22.065], [-13.678, 5.318, 22.158], [-8.912, 2.662, 22.088], [-2.548, 2.537, 23.473], [-16.838, 5.238, 23.625], [-12.077, 2.588, 23.665], [-7.259, 5.316, 23.526], [-5.764, 2.744, 23.488], [-1.022, 5.368, 23.526], [-15.288, 2.69, 23.663], [-10.544, 5.416, 23.61]]}, "structure_relaxed_in_r2scan": {"lattice_angstrom": [[0.0, 5.388, 0.0], [-19.049, 0.0, 0.0], [-2.603, -1.397, 40.418]], "species": ["Zr", "Zr", "Zr", "Zr", "Si", "Si", "Si", "Si", "Si", "Si", "Si", "Si", "Zr", "Zr", "Zr", "Zr", "S", "Zr", "Zr", "Zr", "Zr", "Zr", "Zr", "Zr", "S", "S", "S", "Zn", "S", "Zn", "S", "S", "S", "S", "Zn", "Zn", "S", "Zn", "Zn", "Zn", "Zn", "Zn", "Zn", "Zn", "S", "Zn", "S", "S", "S", "S", "S", "S", "S", "S", "S", "Zn", "Zn", "Zn", "Zn", "Zn", "S", "S", "S", "S", "S", "Zn", "Zn", "Zn", "Zn", "Zn", "S", "S", "S", "S", "S", "Zn", "Zn", "Zn", "Zn", "Zn", "S", "S", "S", "S", "S", "Zn", "Zn", "Zn", "Zn", "Zn", "S", "S", "S", "S", "S", "Zn", "Zn", "Zn", "Zn", "Zn", "S", "S", "S", "S", "S", "Zn", "Zn", "Zn", "Zn", "Zn", "S", "S", "S", "S", "S", "Zn", "Zn", "Zn", "Zn", "Zn", "S", "Zn", "S", "Zn", "S", "Zn", "S", "S", "Zn", "Zn", "Zn", "S", "Zn", "S", "S", "Zn", "S", "Zn", "Zn", "S", "Zn", "S", "Zn", "Zn", "Zn", "S", "Zn", "S", "S", "S", "S", "Zn", "S", "S", "S", "S", "Zr", "Zr", "Zr", "Zr", "Zr", "Zr", "Zr", "Zr", "Zr", "Zr", "Zr", "Zr", "Si", "Si", "Si", "Si", "Si", "Si", "Si", "Si", "Zr", "Zr", "Zr", "Zr", "Zr", "Zr", "Zr", "Zr", "Zr", "Zr", "Zr", "Zr", "Zr", "Zr", "Zr", "Zr", "Si", "Si", "Si", "Si", "Si", "Si", "Si", "Si", "Zr", "Zr", "Zr", "Zr", "Zr", "Zr", "Zr", "Zr", "Zr", "Zr", "Zr", "Zr"], "cartesian_positions_angstrom": [[-1.541, 1.338, -15.506], [-15.886, 3.922, -15.406], [-6.261, 4.109, -15.382], [-11.059, 1.356, -15.286], [-18.21, 5.273, -14.729], [-1.563, 3.99, -14.716], [-6.248, 1.424, -14.636], [-3.884, 2.813, -14.594], [-15.961, 1.218, -14.531], [-13.531, 2.651, -14.461], [-8.634, 5.41, -14.476], [-11.072, 4.054, -14.408], [-13.559, 5.377, -13.75], [-3.798, 5.556, -13.734], [-18.358, 2.57, -13.68], [-8.593, 2.682, -13.582], [-1.38, 0.935, -12.86], [-6.661, 5.455, -12.373], [-5.626, 2.777, -12.352], [-17.032, 5.156, -12.341], [-2.185, 3.096, -12.185], [-15.179, 2.22, -12.056], [-10.018, 5.264, -12.09], [-12.272, 3.102, -12.05], [-14.688, 4.703, -11.48], [-4.127, 4.526, -11.359], [-18.91, 3.79, -11.306], [-12.476, 0.518, -11.134], [-7.924, 3.712, -11.127], [-9.91, 2.472, -10.974], [-17.095, 1.392, -9.818], [-13.614, 1.989, -9.75], [-5.806, 1.455, -9.754], [-1.943, 1.558, -9.651], [-11.127, 4.411, -9.651], [-0.083, 5.522, -9.648], [-9.608, 0.963, -9.256], [-15.166, 0.215, -9.328], [-3.809, 0.264, -9.359], [-7.552, 5.378, -9.328], [-17.2, 2.727, -7.814], [-5.698, 2.681, -7.699], [-9.525, 2.573, -7.535], [-1.88, 2.758, -7.683], [-19.049, 4.146, -7.709], [-13.399, 2.746, -7.549], [-3.826, 4.083, -7.64], [-15.283, 4.115, -7.603], [-7.617, 3.943, -7.536], [-11.427, 3.908, -7.456], [-13.372, 1.326, -5.718], [-9.496, 1.281, -5.633], [-5.691, 1.353, -5.753], [-1.898, 1.387, -5.753], [-17.174, 1.429, -5.797], [-11.437, 0.025, -5.687], [-7.567, -0.02, -5.696], [-3.786, 0.006, -5.708], [0.003, 0.017, -5.734], [-15.321, 0.036, -5.678], [-11.43, 4.041, -3.81], [-7.62, 4.041, -3.81], [-3.81, 4.041, -3.81], [0.0, 4.041, -3.81], [-15.24, 4.041, -3.81], [-9.525, 2.694, -3.81], [-5.715, 2.694, -3.81], [-1.905, 2.694, -3.81], [-17.144, 2.694, -3.81], [-13.335, 2.694, -3.81], [-9.525, 1.347, -1.905], [-5.715, 1.347, -1.905], [-1.905, 1.347, -1.905], [-17.144, 1.347, -1.905], [-13.335, 1.347, -1.905], [-7.62, 0.0, -1.905], [-3.81, 0.0, -1.905], [0.0, 0.0, -1.905], [-15.24, 0.0, -1.905], [-11.43, 0.0, -1.905], [-7.62, 4.041, 0.0], [-3.81, 4.041, 0.0], [0.0, 4.041, 0.0], [-15.24, 4.041, 0.0], [-11.43, 4.041, 0.0], [-5.715, 2.694, 0.0], [-1.905, 2.694, 0.0], [-17.144, 2.694, 0.0], [-13.335, 2.694, 0.0], [-9.525, 2.694, 0.0], [-5.715, 1.347, 1.905], [-1.905, 1.347, 1.905], [-17.144, 1.347, 1.905], [-13.335, 1.347, 1.905], [-9.525, 1.347, 1.905], [-3.81, 0.0, 1.905], [0.0, 0.0, 1.905], [-15.24, 0.0, 1.905], [-11.43, 0.0, 1.905], [-7.62, 0.0, 1.905], [-3.81, 4.041, 3.81], [0.0, 4.041, 3.81], [-15.24, 4.041, 3.81], [-11.43, 4.041, 3.81], [-7.62, 4.041, 3.81], [-1.905, 2.694, 3.81], [-17.144, 2.694, 3.81], [-13.335, 2.694, 3.81], [-9.525, 2.694, 3.81], [-5.715, 2.694, 3.81], [-1.887, 1.306, 5.607], [-17.09, 1.347, 5.714], [-13.319, 1.354, 5.775], [-9.557, 1.346, 5.752], [-5.768, 1.339, 5.686], [0.054, 0.016, 5.695], [-15.202, -0.033, 5.777], [-11.441, -0.048, 5.796], [-7.667, -0.025, 5.753], [-3.842, 0.051, 5.644], [-3.839, 4.032, 7.458], [-1.881, 2.784, 7.374], [-18.986, 4.037, 7.565], [-5.765, 2.725, 7.55], [-7.677, 4.035, 7.697], [-17.086, 2.684, 7.622], [-15.2, 4.054, 7.76], [-11.439, 4.038, 7.79], [-9.556, 2.636, 7.704], [-13.329, 2.648, 7.738], [-3.805, 5.493, 9.276], [-1.863, 1.342, 9.142], [-19.034, 5.414, 9.469], [-5.765, 1.325, 9.409], [-17.109, 1.331, 9.525], [-7.591, 5.312, 9.69], [-9.515, 1.295, 9.65], [-15.249, 5.328, 9.781], [-11.456, 5.357, 9.792], [-13.357, 1.338, 9.717], [-1.758, 2.892, 10.834], [-3.785, 3.965, 10.975], [-5.637, 2.643, 11.278], [-17.355, 2.755, 11.309], [-9.414, 2.82, 11.406], [-0.037, 4.231, 11.43], [-13.408, 2.703, 11.629], [-7.463, 4.076, 11.732], [-11.4, 4.012, 11.814], [-15.418, 3.976, 11.84], [-1.942, 1.281, 12.43], [-3.43, 4.903, 13.036], [-5.305, 1.019, 13.081], [-13.405, 0.89, 13.275], [-9.345, 1.664, 13.399], [-17.696, 1.653, 13.345], [-0.754, 5.372, 14.209], [-7.458, 5.484, 14.288], [-15.259, 2.424, 14.319], [-10.853, 5.294, 14.339], [-16.599, 5.054, 14.39], [-11.846, 2.541, 14.419], [-2.614, 2.586, 14.399], [-5.875, 2.971, 14.486], [-13.686, 5.237, 15.719], [-18.395, 2.598, 15.685], [-8.938, 2.707, 15.746], [-4.218, 5.416, 15.674], [-9.021, 5.365, 16.566], [-13.655, 2.565, 16.589], [-1.694, 4.036, 16.526], [-18.362, 5.288, 16.581], [-6.568, 1.404, 16.587], [-16.042, 1.17, 16.621], [-11.313, 3.969, 16.663], [-4.218, 2.695, 16.612], [-1.756, 1.309, 17.34], [-11.324, 1.277, 17.443], [-16.042, 3.881, 17.415], [-6.574, 4.099, 17.392], [-0.133, 3.889, 18.874], [-14.421, 1.17, 18.944], [-9.687, 3.935, 18.932], [-4.922, 1.23, 18.875], [-3.361, 4.105, 18.857], [-17.665, 1.342, 18.919], [-12.949, 4.017, 18.948], [-8.203, 1.4, 18.894], [-1.759, 1.297, 20.316], [-16.052, 3.955, 20.4], [-11.318, 1.288, 20.422], [-6.557, 4.015, 20.34], [-4.157, 2.657, 21.144], [-18.435, 5.308, 21.216], [-13.692, 2.612, 21.286], [-8.924, 5.361, 21.231], [-1.751, 3.991, 21.17], [-16.05, 1.265, 21.272], [-11.317, 3.98, 21.267], [-6.547, 1.318, 21.178], [-4.154, 5.345, 21.976], [-18.444, 2.613, 22.058], [-13.688, 5.308, 22.142], [-8.915, 2.664, 22.073], [-2.554, 2.546, 23.446], [-16.838, 5.232, 23.594], [-12.062, 2.569, 23.628], [-7.262, 5.311, 23.503], [-5.778, 2.751, 23.466], [-1.015, 5.386, 23.506], [-15.295, 2.69, 23.627], [-10.553, 5.418, 23.571]]}}, {"contact_face": "(112)", "contact_strains_percent": [1.6, 0.1], "area_angstrom2": 102.6, "formula": "S66Si20Zn60Zr44", "electron_barrier_eV": 1.16, "hole_barrier_eV": 2.2, "interface_energy_J_per_m2": 0.32, "rough_electron_barriers_at_the_semiconductors_upper_and_lower_faces_from_the_field_in_its_middle_eV": [1.23, 1.09], "k_mesh": [6, 2, 1], "largest_force_eV_per_angstrom": 0.093, "relaxation_settled": true, "thickest_mixed_layer_angstrom": 0.0, "contact_atoms": 64, "contact_atoms_over_3.6_angstrom_from_the_semiconductors": 36, "structure_from_the_learned_potential": {"lattice_angstrom": [[0.0, 5.388, 0.0], [-19.049, 0.0, 0.0], [3.642, 0.512, 36.204]], "species": ["Zr", "Zr", "Zr", "Zr", "Si", "Si", "Si", "Zr", "Si", "Zr", "Zr", "Zr", "Zr", "Zr", "Zr", "Zr", "S", "Zn", "S", "S", "S", "S", "S", "S", "S", "S", "Zn", "Zn", "Zn", "Zn", "S", "Zn", "Zn", "Zn", "Zn", "Zn", "S", "Zn", "S", "S", "S", "S", "S", "S", "S", "S", "S", "Zn", "Zn", "Zn", "Zn", "Zn", "S", "S", "S", "S", "S", "Zn", "Zn", "Zn", "Zn", "Zn", "S", "S", "S", "S", "S", "Zn", "Zn", "Zn", "Zn", "Zn", "S", "S", "S", "S", "S", "Zn", "Zn", "Zn", "Zn", "Zn", "S", "S", "S", "S", "S", "Zn", "Zn", "Zn", "Zn", "Zn", "S", "S", "S", "S", "S", "Zn", "Zn", "Zn", "Zn", "Zn", "S", "S", "S", "S", "S", "Zn", "Zn", "Zn", "Zn", "Zn", "S", "S", "S", "S", "S", "Zn", "Zn", "Zn", "Zn", "Zn", "Zn", "Zn", "Zn", "Zn", "Zn", "S", "S", "S", "S", "S", "S", "S", "S", "S", "S", "S", "Zn", "Zn", "Zn", "Zr", "Zr", "Zn", "Zr", "Zr", "Zr", "Zr", "Zr", "Zr", "Si", "Si", "Si", "Si", "Zr", "Zr", "Zr", "Zr", "Si", "Si", "Zr", "Zr", "Si", "Si", "Zr", "Zr", "Zr", "Zr", "Zr", "Zr", "Si", "Si", "Zr", "Zr", "Si", "Si", "Zr", "Zr", "Zr", "Zr", "Zr", "Zr", "Si", "Si", "Zr", "Zr", "Si", "Si", "Zr", "Zr"], "cartesian_positions_angstrom": [[-6.09, 1.691, -14.916], [-15.601, 1.609, -14.844], [-10.865, 3.132, -14.025], [-1.315, 3.252, -13.77], [-3.791, 1.728, -13.342], [-8.426, 1.717, -13.397], [-13.222, 1.621, -13.353], [-7.771, 4.47, -13.36], [-17.912, 1.67, -13.258], [-17.14, 4.393, -13.228], [-4.571, 4.471, -13.259], [-13.842, 4.339, -13.214], [-10.709, 0.438, -12.549], [-1.494, 0.636, -12.105], [-6.13, 1.722, -11.856], [-15.478, 1.628, -11.661], [-18.952, 4.088, -11.53], [-9.467, 3.11, -11.541], [-11.936, 3.919, -11.455], [-6.321, 4.333, -11.305], [-15.473, 4.263, -11.261], [-2.937, 4.038, -11.442], [-9.588, 1.362, -9.786], [-1.754, 1.362, -9.6], [-13.508, 1.42, -9.623], [-17.117, 1.403, -9.549], [-11.661, 5.408, -9.571], [-18.934, 5.338, -9.499], [-7.552, 5.481, -9.46], [-3.635, 5.397, -9.524], [-5.583, 1.38, -9.374], [-15.295, 5.416, -9.143], [-9.584, 2.67, -7.736], [-13.347, 2.664, -7.665], [-1.86, 2.694, -7.65], [-17.151, 2.661, -7.604], [-11.456, 4.059, -7.704], [-5.684, 2.793, -7.551], [-7.67, 4.034, -7.681], [-19.017, 4.032, -7.614], [-3.753, 4.058, -7.641], [-15.243, 3.974, -7.454], [-13.304, 1.348, -5.735], [-9.536, 1.364, -5.791], [-5.726, 1.35, -5.722], [-1.897, 1.358, -5.74], [-17.154, 1.335, -5.701], [-11.422, -0.024, -5.726], [-7.64, -0.001, -5.72], [-3.795, 0.011, -5.71], [-0.005, -0.008, -5.702], [-15.228, 0.04, -5.641], [-11.43, 4.041, -3.81], [-7.62, 4.041, -3.81], [-3.81, 4.041, -3.81], [0.0, 4.041, -3.81], [-15.24, 4.041, -3.81], [-9.525, 2.694, -3.81], [-5.715, 2.694, -3.81], [-1.905, 2.694, -3.81], [-17.144, 2.694, -3.81], [-13.335, 2.694, -3.81], [-9.525, 1.347, -1.905], [-5.715, 1.347, -1.905], [-1.905, 1.347, -1.905], [-17.144, 1.347, -1.905], [-13.335, 1.347, -1.905], [-7.62, 0.0, -1.905], [-3.81, 0.0, -1.905], [0.0, 0.0, -1.905], [-15.24, 0.0, -1.905], [-11.43, 0.0, -1.905], [-7.62, 4.041, 0.0], [-3.81, 4.041, 0.0], [0.0, 4.041, 0.0], [-15.24, 4.041, 0.0], [-11.43, 4.041, 0.0], [-5.715, 2.694, 0.0], [-1.905, 2.694, 0.0], [-17.144, 2.694, 0.0], [-13.335, 2.694, 0.0], [-9.525, 2.694, 0.0], [-5.715, 1.347, 1.905], [-1.905, 1.347, 1.905], [-17.144, 1.347, 1.905], [-13.335, 1.347, 1.905], [-9.525, 1.347, 1.905], [-3.81, 0.0, 1.905], [0.0, 0.0, 1.905], [-15.24, 0.0, 1.905], [-11.43, 0.0, 1.905], [-7.62, 0.0, 1.905], [-3.81, 4.041, 3.81], [0.0, 4.041, 3.81], [-15.24, 4.041, 3.81], [-11.43, 4.041, 3.81], [-7.62, 4.041, 3.81], [-1.905, 2.694, 3.81], [-17.144, 2.694, 3.81], [-13.335, 2.694, 3.81], [-9.525, 2.694, 3.81], [-5.715, 2.694, 3.81], [-1.917, 1.334, 5.708], [-17.131, 1.396, 5.739], [-13.332, 1.371, 5.742], [-9.526, 1.327, 5.734], [-5.714, 1.345, 5.766], [0.027, 0.046, 5.667], [-15.24, 0.03, 5.681], [-11.441, 0.009, 5.695], [-7.61, -0.021, 5.717], [-3.83, -0.027, 5.731], [-7.639, 3.916, 7.573], [-19.033, 4.107, 7.572], [-15.222, 4.085, 7.587], [-11.434, 4.046, 7.605], [-3.812, 3.983, 7.659], [-1.854, 2.756, 7.534], [-17.139, 2.755, 7.659], [-13.34, 2.728, 7.65], [-9.573, 2.65, 7.656], [-5.719, 2.588, 7.776], [-7.844, 5.281, 9.372], [-3.609, 5.478, 9.389], [-15.174, 5.51, 9.384], [-19.013, 5.491, 9.403], [-11.513, 5.448, 9.391], [-1.827, 1.579, 9.518], [-5.762, 0.977, 9.559], [-17.108, 1.423, 9.574], [-13.298, 1.526, 9.646], [-9.652, 1.416, 9.647], [-8.67, 4.102, 11.258], [-14.995, 4.155, 11.308], [-18.713, 4.16, 11.383], [-11.858, 4.532, 11.634], [-2.632, 5.07, 11.75], [-4.918, 3.235, 11.77], [-8.53, 1.009, 11.921], [-5.991, 0.93, 11.949], [-17.958, 0.948, 12.028], [-11.946, 1.875, 12.049], [-2.503, 2.227, 12.096], [-15.509, 0.861, 12.134], [-16.775, 3.556, 12.989], [-7.118, 3.462, 13.07], [-13.554, 4.711, 13.581], [-10.266, 4.68, 13.595], [-0.891, 4.813, 13.65], [-4.088, 4.759, 13.779], [-14.241, 2.054, 13.761], [-0.156, 2.114, 13.815], [-9.667, 2.017, 13.784], [-4.781, 2.024, 13.924], [-7.169, 0.695, 14.511], [-16.743, 0.748, 14.6], [-11.957, 2.126, 15.275], [-2.461, 2.2, 15.312], [-0.083, 0.805, 16.03], [-9.599, 0.72, 15.988], [-5.721, 3.458, 16.068], [-15.216, 3.465, 16.004], [-4.825, 0.761, 16.099], [-14.322, 0.75, 16.001], [-18.23, 3.514, 16.022], [-8.716, 3.427, 16.019], [-2.426, 4.792, 16.767], [-11.971, 4.73, 16.724], [-16.712, 0.878, 17.649], [-7.23, 0.84, 17.61], [-14.344, 4.841, 18.345], [-4.822, 4.854, 18.327], [-0.925, 2.191, 18.347], [-10.496, 2.125, 18.307], [-0.038, 4.878, 18.358], [-9.616, 4.815, 18.314], [-13.475, 2.15, 18.342], [-3.92, 2.169, 18.331], [-16.716, 3.476, 19.144], [-7.224, 3.448, 19.03], [-11.969, 4.904, 19.928], [-2.44, 4.959, 19.893], [-9.577, 3.503, 20.627], [-0.017, 3.585, 20.7], [-15.228, 0.852, 20.66], [-5.747, 0.864, 20.567], [-14.375, 3.531, 20.73], [-4.862, 3.552, 20.587], [-8.694, 0.82, 20.58], [-18.206, 0.882, 20.659]]}, "structure_relaxed_in_r2scan": {"lattice_angstrom": [[0.0, 5.388, 0.0], [-19.049, 0.0, 0.0], [3.648, 0.501, 36.201]], "species": ["Zr", "Zr", "Zr", "Zr", "Si", "Si", "Si", "Zr", "Si", "Zr", "Zr", "Zr", "Zr", "Zr", "Zr", "Zr", "S", "Zn", "S", "S", "S", "S", "S", "S", "S", "S", "Zn", "Zn", "Zn", "Zn", "S", "Zn", "Zn", "Zn", "Zn", "Zn", "S", "Zn", "S", "S", "S", "S", "S", "S", "S", "S", "S", "Zn", "Zn", "Zn", "Zn", "Zn", "S", "S", "S", "S", "S", "Zn", "Zn", "Zn", "Zn", "Zn", "S", "S", "S", "S", "S", "Zn", "Zn", "Zn", "Zn", "Zn", "S", "S", "S", "S", "S", "Zn", "Zn", "Zn", "Zn", "Zn", "S", "S", "S", "S", "S", "Zn", "Zn", "Zn", "Zn", "Zn", "S", "S", "S", "S", "S", "Zn", "Zn", "Zn", "Zn", "Zn", "S", "S", "S", "S", "S", "Zn", "Zn", "Zn", "Zn", "Zn", "S", "S", "S", "S", "S", "Zn", "Zn", "Zn", "Zn", "Zn", "Zn", "Zn", "Zn", "Zn", "Zn", "S", "S", "S", "S", "S", "S", "S", "S", "S", "S", "S", "Zn", "Zn", "Zn", "Zr", "Zr", "Zn", "Zr", "Zr", "Zr", "Zr", "Zr", "Zr", "Si", "Si", "Si", "Si", "Zr", "Zr", "Zr", "Zr", "Si", "Si", "Zr", "Zr", "Si", "Si", "Zr", "Zr", "Zr", "Zr", "Zr", "Zr", "Si", "Si", "Zr", "Zr", "Si", "Si", "Zr", "Zr", "Zr", "Zr", "Zr", "Zr", "Si", "Si", "Zr", "Zr", "Si", "Si", "Zr", "Zr"], "cartesian_positions_angstrom": [[-6.118, 1.662, -14.888], [-15.598, 1.619, -14.842], [-10.873, 3.151, -14.071], [-1.321, 3.283, -13.791], [-3.801, 1.713, -13.34], [-8.459, 1.72, -13.35], [-13.22, 1.632, -13.366], [-7.775, 4.468, -13.326], [-17.923, 1.657, -13.291], [-17.13, 4.4, -13.233], [-4.562, 4.478, -13.239], [-13.856, 4.357, -13.244], [-10.762, 0.41, -12.618], [-1.508, 0.65, -12.146], [-6.136, 1.726, -11.85], [-15.461, 1.621, -11.711], [-18.948, 4.121, -11.523], [-9.483, 3.142, -11.486], [-11.892, 3.903, -11.444], [-6.256, 4.328, -11.299], [-15.465, 4.276, -11.285], [-2.888, 4.034, -11.438], [-9.582, 1.39, -9.708], [-1.769, 1.36, -9.579], [-13.486, 1.393, -9.601], [-17.1, 1.392, -9.522], [-11.611, 5.412, -9.562], [-18.937, 5.358, -9.492], [-7.606, 5.436, -9.521], [-3.648, 5.39, -9.552], [-5.614, 1.349, -9.351], [-15.28, 5.399, -9.156], [-9.581, 2.671, -7.717], [-13.336, 2.649, -7.673], [-1.869, 2.698, -7.663], [-17.153, 2.656, -7.609], [-11.459, 4.054, -7.673], [-5.696, 2.79, -7.57], [-7.668, 4.041, -7.667], [-19.019, 4.031, -7.604], [-3.762, 4.054, -7.63], [-15.24, 3.962, -7.452], [-13.312, 1.349, -5.718], [-9.538, 1.365, -5.76], [-5.722, 1.354, -5.711], [-1.896, 1.362, -5.733], [-17.152, 1.333, -5.69], [-11.426, -0.018, -5.731], [-7.638, 0.006, -5.733], [-3.796, 0.016, -5.722], [-0.007, -0.004, -5.71], [-15.227, 0.039, -5.655], [-11.43, 4.041, -3.81], [-7.62, 4.041, -3.81], [-3.81, 4.041, -3.81], [0.0, 4.041, -3.81], [-15.24, 4.041, -3.81], [-9.525, 2.694, -3.81], [-5.715, 2.694, -3.81], [-1.905, 2.694, -3.81], [-17.144, 2.694, -3.81], [-13.335, 2.694, -3.81], [-9.525, 1.347, -1.905], [-5.715, 1.347, -1.905], [-1.905, 1.347, -1.905], [-17.144, 1.347, -1.905], [-13.335, 1.347, -1.905], [-7.62, 0.0, -1.905], [-3.81, 0.0, -1.905], [0.0, 0.0, -1.905], [-15.24, 0.0, -1.905], [-11.43, 0.0, -1.905], [-7.62, 4.041, 0.0], [-3.81, 4.041, 0.0], [0.0, 4.041, 0.0], [-15.24, 4.041, 0.0], [-11.43, 4.041, 0.0], [-5.715, 2.694, 0.0], [-1.905, 2.694, 0.0], [-17.144, 2.694, 0.0], [-13.335, 2.694, 0.0], [-9.525, 2.694, 0.0], [-5.715, 1.347, 1.905], [-1.905, 1.347, 1.905], [-17.144, 1.347, 1.905], [-13.335, 1.347, 1.905], [-9.525, 1.347, 1.905], [-3.81, 0.0, 1.905], [0.0, 0.0, 1.905], [-15.24, 0.0, 1.905], [-11.43, 0.0, 1.905], [-7.62, 0.0, 1.905], [-3.81, 4.041, 3.81], [0.0, 4.041, 3.81], [-15.24, 4.041, 3.81], [-11.43, 4.041, 3.81], [-7.62, 4.041, 3.81], [-1.905, 2.694, 3.81], [-17.144, 2.694, 3.81], [-13.335, 2.694, 3.81], [-9.525, 2.694, 3.81], [-5.715, 2.694, 3.81], [-1.916, 1.332, 5.697], [-17.13, 1.393, 5.728], [-13.33, 1.371, 5.728], [-9.522, 1.327, 5.718], [-5.712, 1.345, 5.756], [0.031, 0.049, 5.674], [-15.238, 0.032, 5.688], [-11.439, 0.014, 5.702], [-7.607, -0.018, 5.725], [-3.832, -0.025, 5.738], [-7.629, 3.908, 7.559], [-19.025, 4.1, 7.559], [-15.219, 4.081, 7.574], [-11.433, 4.048, 7.597], [-3.808, 3.978, 7.644], [-1.846, 2.754, 7.535], [-17.131, 2.75, 7.667], [-13.337, 2.724, 7.654], [-9.573, 2.652, 7.654], [-5.71, 2.578, 7.788], [-7.826, 5.258, 9.382], [-3.606, 5.468, 9.398], [-15.185, 5.501, 9.396], [-18.997, 5.475, 9.418], [-11.517, 5.437, 9.408], [-1.816, 1.555, 9.489], [-5.751, 0.97, 9.55], [-17.106, 1.416, 9.557], [-13.3, 1.509, 9.614], [-9.633, 1.393, 9.598], [-8.666, 4.115, 11.255], [-15.011, 4.131, 11.297], [-18.72, 4.124, 11.373], [-11.868, 4.516, 11.634], [-2.616, 5.078, 11.738], [-4.905, 3.226, 11.753], [-8.552, 1.013, 11.908], [-6.018, 0.951, 11.96], [-17.973, 0.902, 12.047], [-11.935, 1.885, 12.085], [-2.508, 2.218, 12.088], [-15.512, 0.835, 12.131], [-16.784, 3.594, 13.032], [-7.114, 3.491, 13.111], [-13.535, 4.724, 13.595], [-10.296, 4.704, 13.609], [-0.914, 4.815, 13.68], [-4.074, 4.762, 13.773], [-14.245, 2.074, 13.782], [-0.162, 2.126, 13.818], [-9.662, 2.047, 13.796], [-4.786, 2.048, 13.916], [-7.184, 0.711, 14.545], [-16.747, 0.795, 14.604], [-11.957, 2.144, 15.275], [-2.47, 2.222, 15.301], [-0.093, 0.821, 16.026], [-9.605, 0.753, 15.984], [-5.709, 3.485, 16.058], [-15.228, 3.492, 16.006], [-4.821, 0.771, 16.09], [-14.321, 0.776, 15.998], [-18.236, 3.529, 16.02], [-8.704, 3.467, 16.005], [-2.429, 4.792, 16.753], [-11.972, 4.734, 16.728], [-16.725, 0.891, 17.647], [-7.228, 0.858, 17.599], [-14.342, 4.856, 18.341], [-4.82, 4.858, 18.342], [-0.936, 2.192, 18.344], [-10.492, 2.136, 18.296], [-0.052, 4.887, 18.356], [-9.608, 4.828, 18.308], [-13.463, 2.159, 18.333], [-3.921, 2.18, 18.329], [-16.724, 3.472, 19.122], [-7.214, 3.45, 19.009], [-11.963, 4.908, 19.913], [-2.453, 4.951, 19.912], [-9.578, 3.487, 20.604], [-0.034, 3.554, 20.699], [-15.232, 0.834, 20.641], [-5.718, 0.839, 20.592], [-14.374, 3.507, 20.722], [-4.862, 3.536, 20.594], [-8.697, 0.809, 20.574], [-18.225, 0.859, 20.657]]}}, {"contact_face": "(101)", "contact_strains_percent": [3.7, -6.2], "area_angstrom2": 82.1, "formula": "S60Si15Zn53Zr38", "electron_barrier_eV": 1.02, "hole_barrier_eV": 2.34, "interface_energy_J_per_m2": 0.08, "rough_electron_barriers_at_the_semiconductors_upper_and_lower_faces_from_the_field_in_its_middle_eV": [0.95, 1.1], "k_mesh": [6, 2, 1], "largest_force_eV_per_angstrom": 0.108, "relaxation_settled": true, "thickest_mixed_layer_angstrom": 0.7, "contact_atoms": 53, "contact_atoms_over_3.6_angstrom_from_the_semiconductors": 28, "structure_from_the_learned_potential": {"lattice_angstrom": [[0.0, 5.388, 0.0], [-15.24, 0.0, 0.0], [3.861, -0.047, 39.998]], "species": ["Zr", "Zr", "Zr", "Si", "Si", "Si", "Zr", "Zr", "Zr", "Zr", "Zr", "S", "S", "Zr", "Zn", "S", "Zr", "S", "S", "Zn", "S", "Zn", "S", "Zn", "S", "Zn", "S", "Zn", "S", "Zn", "S", "Zn", "Zn", "S", "Zn", "Zn", "Zn", "S", "S", "Zn", "S", "S", "S", "S", "S", "S", "Zn", "Zn", "Zn", "Zn", "S", "S", "S", "S", "Zn", "Zn", "Zn", "Zn", "S", "S", "S", "S", "Zn", "Zn", "Zn", "Zn", "S", "S", "S", "S", "Zn", "Zn", "Zn", "Zn", "S", "S", "S", "S", "Zn", "Zn", "Zn", "Zn", "S", "S", "S", "S", "Zn", "Zn", "Zn", "Zn", "S", "S", "S", "S", "Zn", "Zn", "Zn", "Zn", "S", "S", "S", "Zn", "Zn", "S", "Zn", "Zn", "S", "Zn", "S", "Zn", "Zn", "S", "Zn", "S", "Zn", "Zn", "S", "Zn", "Zn", "S", "S", "S", "Zr", "S", "S", "S", "Zr", "S", "Zr", "Zr", "Zr", "Zr", "Zr", "Zr", "Si", "Si", "Si", "Zr", "Zr", "Zr", "Zr", "Zr", "Si", "Si", "Si", "Zr", "Zr", "Zr", "Zr", "Zr", "Zr", "Si", "Si", "Si", "Zr", "Zr", "Zr", "Zr", "Zr", "Zr", "Si", "Si", "Si", "Zr", "Zr", "Zr"], "cartesian_positions_angstrom": [[-9.584, 0.482, -16.295], [-4.454, 3.949, -16.343], [-14.557, 2.055, -16.221], [-2.041, 2.24, -16.193], [-12.245, 0.342, -15.945], [-7.152, 4.33, -15.779], [-1.396, 4.889, -15.608], [-11.486, 3.111, -15.382], [-6.743, 1.621, -15.324], [-3.593, 1.657, -14.154], [-14.053, 4.758, -14.106], [-3.346, 4.454, -14.086], [-9.287, 1.608, -13.824], [-8.924, 4.22, -13.833], [-0.866, 1.829, -13.827], [-13.466, 2.122, -13.761], [-5.74, 4.259, -13.351], [-5.808, 1.486, -12.93], [-11.27, 4.108, -11.76], [-1.949, 2.677, -11.734], [-15.179, 4.265, -11.657], [-9.564, 2.546, -11.448], [-7.657, 4.056, -11.46], [-13.305, 2.92, -11.419], [-3.988, 4.0, -11.186], [-5.795, 2.68, -10.849], [-13.277, 1.394, -9.686], [-11.424, 5.328, -9.717], [-1.898, 1.426, -9.63], [-15.24, 5.47, -9.658], [-9.536, 1.311, -9.562], [-7.674, 5.337, -9.459], [-3.746, 5.423, -9.41], [-5.763, 1.214, -9.211], [-13.338, 2.696, -7.701], [-1.859, 2.701, -7.668], [-9.577, 2.681, -7.621], [-11.442, 4.066, -7.731], [-15.214, 4.091, -7.73], [-5.697, 2.74, -7.452], [-7.66, 3.997, -7.581], [-3.773, 4.038, -7.541], [-13.334, 1.367, -5.772], [-9.555, 1.339, -5.732], [-5.715, 1.314, -5.648], [-1.866, 1.367, -5.743], [-11.457, -0.021, -5.743], [-7.643, 0.005, -5.691], [-3.762, 0.024, -5.67], [0.015, -0.021, -5.745], [-11.43, 4.041, -3.81], [-7.62, 4.041, -3.81], [-3.81, 4.041, -3.81], [0.0, 4.041, -3.81], [-9.525, 2.694, -3.81], [-5.715, 2.694, -3.81], [-1.905, 2.694, -3.81], [-13.335, 2.694, -3.81], [-9.525, 1.347, -1.905], [-5.715, 1.347, -1.905], [-1.905, 1.347, -1.905], [-13.335, 1.347, -1.905], [-7.62, 0.0, -1.905], [-3.81, 0.0, -1.905], [0.0, 0.0, -1.905], [-11.43, 0.0, -1.905], [-7.62, 4.041, 0.0], [-3.81, 4.041, 0.0], [0.0, 4.041, 0.0], [-11.43, 4.041, 0.0], [-5.715, 2.694, 0.0], [-1.905, 2.694, 0.0], [-13.335, 2.694, 0.0], [-9.525, 2.694, 0.0], [-5.715, 1.347, 1.905], [-1.905, 1.347, 1.905], [-13.335, 1.347, 1.905], [-9.525, 1.347, 1.905], [-3.81, 0.0, 1.905], [0.0, 0.0, 1.905], [-11.43, 0.0, 1.905], [-7.62, 0.0, 1.905], [-3.81, 4.041, 3.81], [0.0, 4.041, 3.81], [-11.43, 4.041, 3.81], [-7.62, 4.041, 3.81], [-1.905, 2.694, 3.81], [-13.335, 2.694, 3.81], [-9.525, 2.694, 3.81], [-5.715, 2.694, 3.81], [-1.886, 1.357, 5.733], [-13.347, 1.354, 5.757], [-9.543, 1.332, 5.7], [-5.706, 1.326, 5.685], [0.005, -0.016, 5.73], [-11.452, -0.014, 5.726], [-7.624, 0.001, 5.696], [-3.789, 0.001, 5.699], [-7.612, 4.014, 7.587], [-3.798, 4.034, 7.609], [-11.47, 4.008, 7.661], [-9.531, 2.721, 7.556], [-5.708, 2.687, 7.55], [-15.226, 4.106, 7.728], [-1.876, 2.725, 7.621], [-13.374, 2.674, 7.676], [-9.509, 1.199, 9.329], [-3.797, 5.402, 9.485], [-5.734, 1.27, 9.406], [-11.452, 5.326, 9.554], [-7.615, 5.262, 9.554], [-1.931, 1.424, 9.567], [-0.009, 5.497, 9.638], [-13.293, 1.431, 9.692], [-5.567, 2.703, 11.13], [-2.127, 2.859, 11.379], [-7.551, 3.839, 11.397], [-13.253, 3.013, 11.45], [-10.074, 1.676, 11.454], [-3.939, 4.29, 11.495], [-0.084, 4.121, 11.608], [-11.335, 4.423, 11.786], [-9.244, 3.364, 13.341], [-2.309, 1.555, 13.382], [-5.345, 2.067, 13.436], [-13.19, 1.857, 13.577], [-6.063, 4.586, 13.578], [-8.324, 0.434, 13.763], [-0.292, 2.844, 13.87], [-11.004, 0.669, 13.952], [-11.924, 3.542, 15.325], [-1.662, 5.428, 15.311], [-6.872, 1.878, 15.412], [-3.699, 2.724, 15.479], [-4.456, 5.416, 15.684], [-9.611, 2.133, 15.821], [-14.606, 3.953, 15.962], [-13.878, 1.126, 16.03], [-8.766, 4.708, 16.125], [-1.172, 2.522, 17.383], [-11.311, 0.743, 17.41], [-6.183, 4.342, 17.448], [-5.387, 1.645, 17.695], [-0.402, 5.214, 17.789], [-10.545, 3.415, 17.795], [-3.153, 5.356, 18.105], [-13.289, 3.59, 18.239], [-8.19, 1.806, 18.2], [-3.698, 2.847, 19.525], [-13.856, 1.042, 19.513], [-8.744, 4.647, 19.558], [-6.43, 3.057, 19.938], [-1.399, 1.24, 19.863], [-11.49, 4.855, 19.894], [-5.687, 0.335, 20.279], [-0.67, 3.906, 20.258], [-10.757, 2.118, 20.276], [-3.128, 5.388, 21.648], [-13.29, 3.579, 21.536], [-8.176, 1.78, 21.714], [-7.463, 4.442, 22.083], [-2.406, 2.638, 22.023], [-12.522, 0.834, 21.965], [-5.125, 2.946, 22.425], [-0.1, 1.048, 22.341], [-10.226, 4.598, 22.401]]}, "structure_relaxed_in_r2scan": {"lattice_angstrom": [[0.0, 5.388, 0.0], [-15.24, 0.0, 0.0], [3.88, -0.112, 39.965]], "species": ["Zr", "Zr", "Zr", "Si", "Si", "Si", "Zr", "Zr", "Zr", "Zr", "Zr", "S", "S", "Zr", "Zn", "S", "Zr", "S", "S", "Zn", "S", "Zn", "S", "Zn", "S", "Zn", "S", "Zn", "S", "Zn", "S", "Zn", "Zn", "S", "Zn", "Zn", "Zn", "S", "S", "Zn", "S", "S", "S", "S", "S", "S", "Zn", "Zn", "Zn", "Zn", "S", "S", "S", "S", "Zn", "Zn", "Zn", "Zn", "S", "S", "S", "S", "Zn", "Zn", "Zn", "Zn", "S", "S", "S", "S", "Zn", "Zn", "Zn", "Zn", "S", "S", "S", "S", "Zn", "Zn", "Zn", "Zn", "S", "S", "S", "S", "Zn", "Zn", "Zn", "Zn", "S", "S", "S", "S", "Zn", "Zn", "Zn", "Zn", "S", "S", "S", "Zn", "Zn", "S", "Zn", "Zn", "S", "Zn", "S", "Zn", "Zn", "S", "Zn", "S", "Zn", "Zn", "S", "Zn", "Zn", "S", "S", "S", "Zr", "S", "S", "S", "Zr", "S", "Zr", "Zr", "Zr", "Zr", "Zr", "Zr", "Si", "Si", "Si", "Zr", "Zr", "Zr", "Zr", "Zr", "Si", "Si", "Si", "Zr", "Zr", "Zr", "Zr", "Zr", "Zr", "Si", "Si", "Si", "Zr", "Zr", "Zr", "Zr", "Zr", "Zr", "Si", "Si", "Si", "Zr", "Zr", "Zr"], "cartesian_positions_angstrom": [[-9.56, 0.504, -16.328], [-4.444, 4.006, -16.361], [-14.553, 2.115, -16.214], [-2.017, 2.278, -16.139], [-12.232, 0.389, -15.959], [-7.152, 4.334, -15.832], [-1.377, 4.921, -15.581], [-11.488, 3.124, -15.417], [-6.716, 1.623, -15.358], [-3.577, 1.599, -14.134], [-13.998, 4.776, -14.122], [-3.354, 4.399, -14.081], [-9.29, 1.607, -13.813], [-8.95, 4.244, -13.875], [-0.803, 1.764, -13.789], [-13.475, 2.138, -13.728], [-5.762, 4.267, -13.373], [-5.817, 1.491, -12.954], [-11.311, 4.108, -11.729], [-1.922, 2.673, -11.736], [-15.202, 4.244, -11.611], [-9.579, 2.563, -11.471], [-7.65, 4.02, -11.444], [-13.329, 2.913, -11.406], [-3.965, 3.978, -11.169], [-5.768, 2.657, -10.868], [-13.282, 1.382, -9.66], [-11.426, 5.319, -9.721], [-1.905, 1.425, -9.6], [-15.256, 5.468, -9.657], [-9.538, 1.31, -9.569], [-7.677, 5.322, -9.484], [-3.738, 5.408, -9.416], [-5.766, 1.199, -9.212], [-13.338, 2.687, -7.703], [-1.862, 2.7, -7.668], [-9.578, 2.672, -7.638], [-11.442, 4.06, -7.712], [-15.212, 4.085, -7.711], [-5.704, 2.734, -7.466], [-7.664, 3.994, -7.58], [-3.781, 4.029, -7.526], [-13.333, 1.365, -5.755], [-9.553, 1.34, -5.725], [-5.718, 1.312, -5.642], [-1.87, 1.364, -5.727], [-11.456, -0.02, -5.756], [-7.647, 0.004, -5.708], [-3.766, 0.026, -5.682], [0.014, -0.019, -5.755], [-11.43, 4.041, -3.81], [-7.62, 4.041, -3.81], [-3.81, 4.041, -3.81], [0.0, 4.041, -3.81], [-9.525, 2.694, -3.81], [-5.715, 2.694, -3.81], [-1.905, 2.694, -3.81], [-13.335, 2.694, -3.81], [-9.525, 1.347, -1.905], [-5.715, 1.347, -1.905], [-1.905, 1.347, -1.905], [-13.335, 1.347, -1.905], [-7.62, 0.0, -1.905], [-3.81, 0.0, -1.905], [0.0, 0.0, -1.905], [-11.43, 0.0, -1.905], [-7.62, 4.041, 0.0], [-3.81, 4.041, 0.0], [0.0, 4.041, 0.0], [-11.43, 4.041, 0.0], [-5.715, 2.694, 0.0], [-1.905, 2.694, 0.0], [-13.335, 2.694, 0.0], [-9.525, 2.694, 0.0], [-5.715, 1.347, 1.905], [-1.905, 1.347, 1.905], [-13.335, 1.347, 1.905], [-9.525, 1.347, 1.905], [-3.81, 0.0, 1.905], [0.0, 0.0, 1.905], [-11.43, 0.0, 1.905], [-7.62, 0.0, 1.905], [-3.81, 4.041, 3.81], [0.0, 4.041, 3.81], [-11.43, 4.041, 3.81], [-7.62, 4.041, 3.81], [-1.905, 2.694, 3.81], [-13.335, 2.694, 3.81], [-9.525, 2.694, 3.81], [-5.715, 2.694, 3.81], [-1.883, 1.357, 5.722], [-13.345, 1.359, 5.747], [-9.539, 1.334, 5.689], [-5.708, 1.33, 5.681], [0.007, -0.014, 5.738], [-11.449, -0.006, 5.732], [-7.622, 0.003, 5.711], [-3.79, 0.007, 5.706], [-7.61, 4.022, 7.589], [-3.796, 4.033, 7.586], [-11.464, 4.013, 7.642], [-9.523, 2.72, 7.563], [-5.71, 2.689, 7.562], [-15.22, 4.103, 7.711], [-1.873, 2.729, 7.616], [-13.369, 2.671, 7.685], [-9.505, 1.219, 9.327], [-3.792, 5.4, 9.476], [-5.724, 1.283, 9.409], [-11.44, 5.325, 9.552], [-7.607, 5.276, 9.58], [-1.909, 1.402, 9.526], [0.007, 5.484, 9.649], [-13.292, 1.436, 9.685], [-5.567, 2.742, 11.132], [-2.115, 2.841, 11.328], [-7.538, 3.888, 11.417], [-13.263, 3.014, 11.486], [-10.182, 1.752, 11.417], [-3.893, 4.271, 11.442], [-0.094, 4.119, 11.587], [-11.352, 4.42, 11.745], [-9.261, 3.313, 13.37], [-2.323, 1.559, 13.354], [-5.386, 2.118, 13.444], [-13.228, 1.851, 13.581], [-6.122, 4.612, 13.712], [-8.406, 0.542, 13.756], [-0.326, 2.841, 13.897], [-11.051, 0.65, 13.964], [-11.931, 3.526, 15.32], [-1.695, 5.444, 15.319], [-6.872, 1.894, 15.447], [-3.702, 2.709, 15.504], [-4.432, 5.409, 15.74], [-9.616, 2.116, 15.856], [-14.61, 3.95, 15.967], [-13.867, 1.117, 16.071], [-8.771, 4.686, 16.088], [-1.155, 2.512, 17.394], [-11.309, 0.718, 17.383], [-6.199, 4.322, 17.444], [-5.352, 1.614, 17.686], [-0.376, 5.19, 17.795], [-10.531, 3.39, 17.784], [-3.116, 5.348, 18.17], [-13.268, 3.572, 18.242], [-8.177, 1.772, 18.212], [-3.686, 2.846, 19.523], [-13.848, 1.044, 19.509], [-8.739, 4.642, 19.518], [-6.419, 3.043, 19.918], [-1.373, 1.251, 19.883], [-11.477, 4.848, 19.891], [-5.67, 0.323, 20.277], [-0.64, 3.912, 20.27], [-10.742, 2.103, 20.278], [-3.131, 5.414, 21.6], [-13.266, 3.578, 21.54], [-8.177, 1.775, 21.65], [-7.46, 4.431, 22.041], [-2.422, 2.665, 22.017], [-12.513, 0.837, 21.964], [-5.137, 2.897, 22.379], [-0.1, 1.08, 22.38], [-10.213, 4.577, 22.387]]}}], "notes_on_the_results": {"notes": ["in cells 1, 2, 3 and 4 the two interfaces together are rich in the semiconductor's anions, as the search could choose among a face's endings and add atoms; a real contact with fewer to draw on could have another barrier", "the search could add or remove atoms at the chemical potentials given, as if from a reservoir, and the interface energy includes what that gained; had the two crystals been their only source, with pure elements left over, the same cells would give 1.17 J/m², or less if those elements reacted in turn", "the calculated gap is 0.2 to 0.4 eV narrower than the measured one"]}, "run_times": ["structure search with the learned potential PET-MAD, 6 runs (155 to 212 atoms): 741 to 1,194 s each on 16 vCPUs (AMD EPYC).", "r²SCAN relaxation in our DFT code, 2 runs (206 to 212 atoms): 451 to 570 s each on 60 vCPUs (AMD EPYC, Intel Xeon).", "r²SCAN single point in our DFT code (206 atoms): 784 s on 60 vCPUs (Intel Xeon).", "r²SCAN single point in our DFT code, 2 runs (190 to 212 atoms): 131 to 314 s each on 60 vCPUs (AMD EPYC).", "r²SCAN relaxation in our DFT code, 2 runs (166 to 190 atoms): 287 to 434 s each on 16 vCPUs (AMD EPYC).", "r²SCAN single point in our DFT code (166 atoms): 232 s on 16 vCPUs (AMD EPYC)."]}